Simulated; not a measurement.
{"formula": "LaFe4Sb12", "space_group": "Im-3", "property": "sound speeds, the Debye temperature, and rough estimates of the thermal conductivity", "method": {"name": "Christoffel's equation for sound, starting from the crystal as relaxed in BEEF-vdW", "program": "VASP 6.6.1", "run_in": "BEEF-vdW", "by_quantity": ["Debye temperature, longitudinal speed of sound, transverse speed of sound: BEEF-vdW, from the elastic constants"], "in_general": "The elastic constants, from strained cells in the ground state's own method, give the speeds and the Debye temperature. Cahill's model gives the conductivity of a glass, and Slack's formula a rough one for the crystal, with no scattering calculated and the anharmonicity guessed from Poisson's ratio. In our test on 51 measured crystals, with r²SCAN's elastic constants, Slack's was typically off by a factor of 2.6, either way. The ground state's own program gives the stresses. Our own scripts fit the elastic constants to them, and apply the published formulas."}, "structure": {"cell": {"a": 9.252}, "sites": [["La", "2a", 0, 0, 0], ["Fe", "8c", 0.25, 0.25, 0.25], ["Sb", "24g", 0, 0.1621, 0.335]], "relaxed_in": "BEEF-vdW", "starting_structure": "a calculated one from the Materials Project"}, "values": {"longitudinal_sound_speed_of_a_polycrystal_in_km/s": 4.45, "shear_sound_speed_of_a_polycrystal_in_km/s": 2.68, "Debye_mean_of_the_sound_speeds_in_km/s": 2.95, "highest_sound_speed_in_any_direction_in_km/s": 4.82, "lowest_sound_speed_in_any_direction_in_km/s": 2.42, "acoustic_impedance_of_a_polycrystal_in_MRayl": 34.0, "Debye_temperature_from_the_elastic_constants_in_K": 307, "least_lattice_thermal_conductivity_at_300_K_by_Cahill's_model_in_W/(m_K)": 0.63, "lattice_thermal_conductivity_at_300_K_by_Slack's_formula_in_W/(m_K)": null}, "notes_on_the_results": {"notes": ["Sound, from the elastic constants by VASP's BEEF-vdW: in a polycrystal 4.45 km/s lengthwise and 2.68 in shear, from a bulk modulus of 77.9 GPa, a shear modulus of 55.0 GPa and a density of 7.65 g/cm³. Its acoustic impedance is 34.0 MRayl.", "The three waves' speeds in km/s are 4.82, 2.42 and 2.42 along a. Over all directions they range from 2.42 to 4.82.", "Debye temperature: 307 K, from a mean speed of 2.95 km/s, which is over the single crystal's directions and weights the slowest waves most.", "Cahill's model gives 0.63 W/(m K) at 300 K for the conductivity that its lattice would have as a glass, which is roughly the least that it could have.", "In BEEF-vdW it is a metal, whose electrons carry and scatter heat, so Slack's estimate is left out."]}, "run_times": {"this_calculation": ["The learned potential PET-OMat, finite-difference Hessian to precondition DFT's relaxation, 3 runs (17 atoms): 12 to 14 s each on 4 vCPUs (AMD EPYC), summing to 40 s.", "VASP, BEEF-vdW relaxation in a fixed cell for the elastic constants, 3 runs (17 atoms, 7×7×7 k-mesh, spin-polarised): from 53 min (2 steps) to 2.6 h (3 steps) on 32 vCPUs, summing to 5.9 h.", "Together these used 189 vCPU-hours."]}}